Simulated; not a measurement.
{"formula": "RbBF4", "space_group": "Pnma", "property": "dielectric response", "method": {"name": "r²SCAN perturbation theory, at 0 K", "program": "our DFT code", "known_error": "In our tests against measurements, in r²SCAN, electronic permittivities of main-group and closed-shell compounds were typically 4% too high (65 crystals), and static ones under 20 were 4% off (85, mostly measured at room temperature)."}, "notes": ["The indices and the reflectance, at normal incidence, hold well below the gap and above the vibrations, and the polarisability is by Clausius and Mossotti's relation. A single permittivity is a mean over directions, and the single index and the reflectance follow from the mean electronic permittivity. The principal indices are listed lowest first, and the birefringence is their spread.", "Tensors have x along a and y in the plane of a and b, and a Born tensor is that of the atom at its site's listed position, with a row for each direction of the field. An element's sites are numbered in the structure's order.", "The listed frequencies are harmonic, at Γ and transverse, with each degenerate set given once. Stability away from Γ wasn't calculated.", "The remaining notes are on the crystal's structure and ground state.", "The gap of a halide in r²SCAN is typically 25 to 35% too narrow, by our tests."], "caution": "The crystal's structure or ground state is in some doubt; see the notes after the results.", "values": {"static_permittivity": 4.89, "electronic_permittivity": 1.83, "ionic_permittivity": 3.06, "refractive_index": 1.35, "principal_refractive_indices": [1.352, 1.352, 1.355], "birefringence": 0.003, "reflectance_below_the_gap": 0.023, "electronic_polarisability_Å3_per_formula_unit": 4.7, "static_permittivity_tensor": [[4.48, 0, 0], [0, 5.88, 0], [0, 0, 4.32]], "electronic_permittivity_tensor": [[1.84, 0, 0], [0, 1.83, 0], [0, 0, 1.83]], "born_charges_e": [{"site": "Rb", "mean": 1.23, "tensor": [[1.26, 0, -0.03], [0, 1.2, 0], [-0.02, 0, 1.23]]}, {"site": "B", "mean": 2.27, "tensor": [[2.28, 0, 0.04], [0, 2.29, 0], [0, 0, 2.25]]}, {"site": "F1", "mean": -0.87, "tensor": [[-0.94, 0, 0.34], [0, -0.66, 0], [0.35, 0, -1.0]]}, {"site": "F2", "mean": -0.86, "tensor": [[-1.21, 0, 0.31], [0, -0.62, 0], [0.3, 0, -0.74]]}, {"site": "F3", "mean": -0.89, "tensor": [[-0.69, 0.05, -0.04], [0.04, -1.1, 0.29], [-0.03, 0.29, -0.86]]}], "infrared_active_frequencies_cm-1": [51, 54, 66, 69, 94, 104, 107, 108, 116, 128, 131, 353, 360, 360, 514, 515, 518, 526, 527, 767, 767, 1017, 1044, 1050, 1087, 1160], "permittivity_that_each_adds": [0.36, 0.91, 0.23, 0.05, 0.03, 0.02, 0.37, 0.08, 0.25, 0.09, 0.35, 0.0, 0.0, 0.0, 0.01, 0.01, 0.0, 0.01, 0.0, 0.0, 0.0, 0.11, 0.1, 0.01, 0.09, 0.0], "other_optical_frequencies_cm-1": [32, 34, 43, 53, 53, 60, 66, 67, 69, 78, 83, 97, 99, 101, 102, 105, 109, 109, 112, 113, 120, 132, 352, 353, 356, 357, 361, 514, 519, 519, 520, 521, 526, 529, 768, 768, 1017, 1035, 1036, 1053, 1076, 1089, 1106], "highest_polar_longitudinal_frequency_cm-1": 1170}, "measured": ["Measured: refractive index 1.333 (at 589 nm)."], "structure": {"cell": {"a": 9.089, "b": 5.514, "c": 7.246}, "sites": [["Rb", "4c", 0.1858, 0.25, 0.1601], ["B", "4c", 0.0617, 0.25, 0.6934], ["F", "4c", 0.173, 0.25, 0.5599], ["F", "4c", 0.4228, 0.25, 0.8882], ["F", "8d", 0.0772, 0.0428, 0.8057]], "relaxed_in": "r²SCAN", "starting_structure": "a calculated one from the Materials Project"}, "ground_state": {"method": "r²SCAN", "program": "our DFT code", "energy_above_hull_meV_per_atom": 0, "magnetic_order": "none"}, "notes_on_the_results": {"notes": ["Of the 3.06 that the ions add to the mean permittivity, 0.91 comes from the vibration at 54 cm⁻¹ (kinetic energy 77% F and 21% Rb), 0.37 from that at 107 cm⁻¹ (52% F and 40% Rb) and 0.36 from that at 51 cm⁻¹ (88% F). The polar vibrations' mean frequency, weighted by what each adds and taken over inverse squares, is 71 cm⁻¹.", "The lowest optical vibration's kinetic energy is 83% F and 12% Rb, and the highest one's 80% B and 20% F.", "The structure's symmetry forbids piezoelectricity.", "The remaining notes are on the crystal's structure and ground state.", "Only estimates put some other structures of this formula higher, so one may still be lower. They rest partly on a stored DFT result in ABINIT's r²SCAN, shifted by a fit to the scale of our DFT code's r²SCAN, and partly on a structure that a learned potential relaxed, and DFT didn't."]}, "run_times": {"this_property": ["Our DFT code, r²SCAN DFPT Γ-point phonons, permittivity and Born charges with their ground state (24 atoms, 36 k-points, further k-points of its own for the field's response): 49 s on 16 vCPUs (AMD EPYC)."]}}